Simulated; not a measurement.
{"formula": "HgCd3Cl8", "space_group": "R-3m", "property": "effective masses", "method": {"name": "r²SCAN+rVV10 without spin–orbit coupling or phonons, as the bare bands' conductivity masses, averaged over each edge's carriers at 300 K", "program": "The DFT code and BoltzTraP2 26.3.1", "known_error": "In our tests against HSE06 with spin–orbit coupling, r²SCAN's mean masses were 8% off for the electrons of 12 semiconductors and 13% off for the holes of nine, which were mostly too light."}, "notes": ["A carrier's mass is the harmonic mean over directions.", "The distance to the next band is the least at one k-point, among the states within 0.1 eV of the edge.", "Spin–orbit coupling on its heavy atoms can change the masses markedly.", "Spin–orbit coupling splits a degenerate valence top, and can make the holes' density-of-states mass lighter.", "The remaining notes are on the crystal's structure and ground state.", "The gap of a halide in r²SCAN+rVV10 is typically 25 to 35% too narrow, by our tests."], "values": {"electron_mass_mₑ": 0.5, "electron_masses_by_direction_mₑ": {"in the ab plane": 0.48, "along c": 0.55}, "electron_density_of_states_mass_mₑ": 0.48, "effective_density_of_conduction_states_at_300_K_per_cm3": 8.5e+18, "conduction_bottom_at": "Γ", "distance_to_the_next_conduction_band_eV": 1.2, "hole_mass_mₑ": 2.1, "hole_masses_by_direction_mₑ": {"in the ab plane": 2.3, "along c": 1.9}, "hole_density_of_states_mass_mₑ": 5.0, "effective_density_of_valence_states_at_300_K_per_cm3": 2.8e+20, "valence_top_at": "Γ", "distance_to_the_next_valence_band_eV": 0.0}, "structure": {"cell": {"a": 7.7, "c": 17.432}, "sites": [["Hg", "3a", 0, 0, 0], ["Cd", "9e", 0.5, 0, 0], ["Cl", "6c", 0, 0, 0.2511], ["Cl", "18h", 0.1641, 0.8359, 0.5838]], "relaxed_in": "r²SCAN+rVV10", "starting_structure": "a calculated one from the Alexandria database"}, "ground_state": {"method": "r²SCAN+rVV10", "program": "dft", "energy_above_hull_meV_per_atom": 8, "magnetic_order": "none"}, "notes_on_the_results": {"notes": ["Two bands meet at the valence top, to within 5 meV."]}, "run_times": {"this_property": ["r²SCAN+rVV10 single point with band energies (12 atoms, 50 k-points, bands at 31 k-points): 9 s on 4 vCPUs (AMD EPYC).", "r²SCAN+rVV10 single point with band energies, 4 runs (12 atoms, 50 k-points): from 7 s (bands at 86 k-points) to 17 s (bands at 320 k-points) on 16 vCPUs, summing to 49 s.", "BoltzTraP2, band interpolation and Boltzmann transport (12 atoms, 9 bands, 217 irreducible k-points): 8 s on 4 vCPUs (Intel Xeon).", "Together these used 14 vCPU-minutes."]}}